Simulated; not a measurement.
{"film": "amorphous GeO₂", "guest": "Pd", "method": "Plane-wave PAW DFT in our DFT code, at Γ, in fixed periodic cells with one added atom of the guest. Many starts were proposed by a learned potential, and r²SCAN found every structure here, with a cutoff of 330 eV, coarse grids and a held total spin. Energies are single points at those structures, with a free spin and the program's search for lower electronic states, in r²SCAN, r²SCAN+rVV10 and PBEsol at 570 eV, and in HSE06 and DD-PBE0 at 510 eV. (The cutoffs are smooth, and the program's warnings quote their upper ends, 10% higher.) Another method may prefer another site, spin or path than r²SCAN's. DD-PBE0 is PBE0 with 1/ε∞ of exact exchange, here 0.4. A full shell with a wide gap was tested for a magnetic state only in r²SCAN. There is no spin–orbit coupling, and no thermal or zero-point term. A cell's highest filled and lowest empty Kohn–Sham levels are given where they lie at the guest, shifted for its images, which can put them outside the gap.", "cells": "The film is modelled by 6 periodic cells, with no surface, which were chosen from 11 for a low energy and a wide gap. First the learned potential PET-MAD-S 1.6 quenched them from the melt at a median rate of about 60 K/ps, with springs to keep hot anions from pairing. r²SCAN, in an earlier build of our DFT code, then aged each by keeping whichever of over 100 local disturbances lowered it, and r²SCAN+rVV10 relaxed it to zero stress. This record uses 2 of them.", "check_against_measurements": "We found no measured energy of solution or charge level to check these against. Ten ions' bonds in silica, two silicate glasses and As₂Se₃ were a mean of 3.7% from those in X-ray absorption, and mostly too long, which missed our mark of 3%. The measured ions have compensating charges nearby, which these lack, and six are in a glass of another composition.", "known_errors": "Cells scatter by a median 0.14 eV, and in 10 trials another seed's first search moved the stablest energy by a mean of 0.15 eV (each about 6% of a typical one), and at worst by 0.65 eV. In cells four times as large, 9 energies at charge +1 moved by a mean of 0.02 eV (about 1%), 16 at +2 by 0.10 eV (2%), and 10 at higher charges by 0.25 eV (5%), and at worst by 0.53 eV. About a tenth of charged sites have a potential that is centred away from the guest, and can be further off. VASP's r²SCAN, at the same structures, differed from 21 energies of solution by a mean of 0.04 eV (1.5%). A search twice as hard found a site over 0.1 eV lower for 16 of 81 charges, and ended that much higher for 3. Real films have rarer and deeper sites, and other defects, than a few small cells do, and their density may differ.", "film_alone": {"atoms_in_a_cell": {"Ge": 36, "O": 72}, "density_g_per_cm3": 3.45, "r²SCAN_permittivity_at_Γ_as_a_median_of_three_cells": {"static": 5.12, "optical": 2.5}, "gap_at_Γ_eV": {"r²SCAN": 4.08, "r²SCAN+rVV10": 4.04, "PBEsol": 3.39, "HSE06": 5.33, "DD-PBE0": 7.73}}, "definitions": "An energy of solution is that of moving one atom from its own crystal (fcc Pd, relaxed in each semilocal method on a dense mesh), or from the vacuum, to the lowest site found in a cell. Any electrons go to or from the middle of that method's gap. A real contact sets another Fermi level, and each eV higher adds the charge × 1 eV, so a negative energy needn't mean that the metal dissolves. A charge is the whole cell's, and needn't be the guest's oxidation state. Its images are corrected by Kumagai and Oba's scheme. Charges from −1 to +2 were tried. A learned potential relaxed over 100 starts in a cell, in its voids and its bonds, and at each charge r²SCAN relaxed the lowest few and some others. The guest replaces no atom, so a slow reaction with the film could end lower. A charge has values only if r²SCAN leaves no loose electron, hole or spin in the film in at least half of the cells, though the film's own bonds may take up or give a pair of electrons. A level under 0 or over the gap lies in a band. Two of the film's atoms count as bonded up to 0.33 Å over their covalent radii's sum, unless both are Si, Ge, B or P and they share two or more N, O or C neighbours. A bond is listed as broken or made only if their distance also changes by over 0.5 Å, and a metal's contacts with metals, Si or Ge aren't listed.", "stablest_charge_at_mid-gap": {"r²SCAN": "+1", "r²SCAN+rVV10": "+1", "PBEsol": "0", "HSE06": "+1", "DD-PBE0": "+1"}, "its_mean_energy_of_solution_eV": {"from_its_crystal": {"r²SCAN": 1.21, "r²SCAN+rVV10": 1.2, "PBEsol": 1.58}, "from_the_free_atom": {"r²SCAN": -2.89, "r²SCAN+rVV10": -3.24, "PBEsol": -2.86, "HSE06": -2.46, "DD-PBE0": -2.75}}, "references'_moments_μB": {"an_atom_of_its_crystal": {"r²SCAN": 0.4, "r²SCAN+rVV10": 0.4, "PBEsol": 0.2}}, "mean_charge_levels_over_the_valence_edge_eV": {"r²SCAN": {"+2/+1": 0.95, "+1/0": 2.36, "0/−1": 3.78}, "r²SCAN+rVV10": {"+2/+1": 0.98, "+1/0": 2.36, "0/−1": 3.75}, "PBEsol": {"+2/+1": 1.19, "+1/0": 1.57, "0/−1": 3.58}, "HSE06": {"+2/+1": 1.6, "+1/0": 3.54, "0/−1": 4.69}, "DD-PBE0": {"+2/+1": 2.74, "+1/0": 5.39, "0/−1": 5.96}}, "methods_agree_on": {"the_stablest_charge": false, "the_sign_from_its_crystal": true, "the_sign_from_the_free_atom": true}, "by_charge": {"−1": {"mean_from_its_crystal_eV": {"r²SCAN": 3.27, "r²SCAN+rVV10": 3.27, "PBEsol": 3.47}, "mean_from_the_free_atom_eV": {"r²SCAN": -0.83, "r²SCAN+rVV10": -1.17, "PBEsol": -0.97, "HSE06": 0.44, "DD-PBE0": 0.88}, "r²SCAN_lowest_sites": {"cell 1": {"charge_correction_in_that_eV": 0.24, "film's_bonds_changed": {"broken": {"Ge–O": 2}, "made": {"Ge–O": 2}}, "neighbours_Å": "Ge 2.31, O 2.31, O 2.52, O 2.54", "guest's_Bader_charge_e": 0.24, "cell's_moment_μB": 1.0, "guest's_Hirshfeld_moment_μB": 0.64, "highest_filled_level": {"over_the_film's_valence_edge_eV": 3.32, "share_on_the_guest": 0.48}, "lowest_empty_level": {"over_the_film's_valence_edge_eV": 4.33, "share_on_the_guest": 0.46}}, "cell 2": {"from_its_crystal_eV": 3.38, "charge_correction_in_that_eV": 0.24, "film's_bonds_changed": {"broken": {"Ge–O": 1}, "made": {"Ge–O": 1}}, "neighbours_Å": "O 2.26, Ge 2.31, O 2.53, O 2.56", "guest's_Bader_charge_e": 0.25, "cell's_moment_μB": 1.0, "guest's_Hirshfeld_moment_μB": 0.66, "highest_filled_level": {"over_the_film's_valence_edge_eV": 3.2, "share_on_the_guest": 0.5}, "lowest_empty_level": {"over_the_film's_valence_edge_eV": 4.33, "share_on_the_guest": 0.47}, "atoms_within_3.6_Å_of_the_guest_xyz": "O -1.06 -2.00 0.04; Ge -2.19 0.52 0.50; O 1.39 -1.78 -1.16; O 1.92 0.59 1.60; Ge -0.19 -2.59 -1.35; O 0.63 -2.25 1.92; O -2.23 -0.39 2.14; Ge -1.11 -2.84 1.78; O -0.70 -1.99 -2.90"}}}, "+1": {"mean_from_its_crystal_eV": {"r²SCAN": 1.21, "r²SCAN+rVV10": 1.2, "PBEsol": 1.71}, "mean_from_the_free_atom_eV": {"r²SCAN": -2.89, "r²SCAN+rVV10": -3.24, "PBEsol": -2.73, "HSE06": -2.46, "DD-PBE0": -2.75}, "r²SCAN_lowest_sites": {"cell 1": {"charge_correction_in_that_eV": 0.27, "film's_bonds_changed": "none", "neighbours_Å": "O 2.23, O 2.24, O 2.53, O 2.55", "guest's_Bader_charge_e": 0.69, "cell's_moment_μB": 1.0, "guest's_Hirshfeld_moment_μB": 0.85, "highest_filled_level": {"over_the_film's_valence_edge_eV": 1.48, "share_on_the_guest": 0.94}, "lowest_empty_level": {"over_the_film's_valence_edge_eV": 2.97, "share_on_the_guest": 0.77}, "atoms_within_3.6_Å_of_the_guest_xyz": "O -0.25 0.86 2.04; O 0.80 -1.23 -1.69; O -1.31 1.73 -1.30; O 1.19 -2.12 0.76; Ge 1.48 -2.68 -0.87; O 2.34 0.02 2.25; O 0.95 3.11 -0.72; Ge 1.28 1.21 2.93; Ge -0.13 2.82 -2.06; Ge -1.59 1.95 2.44; Ge 2.20 -1.72 2.17"}, "cell 2": {"from_its_crystal_eV": 1.17, "charge_correction_in_that_eV": 0.26, "film's_bonds_changed": "none", "neighbours_Å": "O 2.23, O 2.26, O 2.37, O 2.38", "guest's_Bader_charge_e": 0.67, "cell's_moment_μB": 1.0, "guest's_Hirshfeld_moment_μB": 0.82, "highest_filled_level": {"over_the_film's_valence_edge_eV": 1.5, "share_on_the_guest": 0.92}, "lowest_empty_level": {"over_the_film's_valence_edge_eV": 3.23, "share_on_the_guest": 0.62}}}}, "+2": {"mean_from_its_crystal_eV": {"r²SCAN": 2.3, "r²SCAN+rVV10": 2.24, "PBEsol": 2.22}, "mean_from_the_free_atom_eV": {"r²SCAN": -1.8, "r²SCAN+rVV10": -2.2, "PBEsol": -2.22, "HSE06": -1.39, "DD-PBE0": -1.62}, "r²SCAN_lowest_sites": {"cell 1": {"charge_correction_in_that_eV": 1.15, "film's_bonds_changed": "none", "neighbours_Å": "O 2.00, O 2.00, O 2.01, O 2.08, O 2.54", "guest's_Bader_charge_e": 0.98, "cell's_moment_μB": 0, "highest_filled_level": {"over_the_film's_valence_edge_eV": -0.58, "share_on_the_guest": 0.67}, "lowest_empty_level": {"over_the_film's_valence_edge_eV": 1.44, "share_on_the_guest": 0.57}}, "cell 2": {"from_its_crystal_eV": 2.32, "charge_correction_in_that_eV": 1.08, "film's_bonds_changed": {"made": {"Ge–O": 1}}, "neighbours_Å": "O 2.05, O 2.08, O 2.15, O 2.18", "guest's_Bader_charge_e": 1.02, "cell's_moment_μB": 0, "highest_filled_level": {"over_the_film's_valence_edge_eV": -0.91, "share_on_the_guest": 0.81}, "lowest_empty_level": {"over_the_film's_valence_edge_eV": 0.71, "share_on_the_guest": 0.59}, "atoms_within_3.6_Å_of_the_guest_xyz": "O 1.08 1.17 -1.29; O 1.55 0.46 1.30; O -1.05 -1.44 1.19; O -1.83 -0.50 -1.07; Ge -2.04 -2.06 -0.20; O 0.51 2.92 0.64; Ge 1.72 2.23 1.70; Ge 0.98 3.08 -1.04; Ge 2.16 -0.74 2.53; Ge 1.42 0.82 -3.06; O -1.07 -3.28 -0.93; O 0.65 -1.09 3.35; Ge -0.56 -2.20 2.78"}}}}, "run_times": ["the guest's starting places, by geometry alone, 2 runs: 11 to 16 s each on 4 vCPUs (AMD EPYC 9755).", "relaxations with a learned potential, and not DFT, 16 runs (109 atoms): 5 to 22 s each on one shared H100.", "relaxations at each charge, in r²SCAN at the searches' cutoff, in our DFT code, 2 runs (109 atoms): 157 s each on one H100.", "single points in r²SCAN, then r²SCAN+rVV10, then PBEsol, with the search for lower states, in our DFT code, 10 runs (108 to 109 atoms): 54 to 435 s each on 8 vCPUs (AMD EPYC, AMD EPYC 9755).", "single points in HSE06, then DD-PBE0, with the search for lower states, in our DFT code, 2 runs (108 atoms): 15 s each on one H200.", "single points in HSE06, then DD-PBE0, with the search for lower states, in our DFT code, 8 runs (109 atoms): 34 to 58 s each on one H100.", "relaxations of the film with the guest taken out, in r²SCAN at the searches' cutoff, in our DFT code, 2 runs (108 atoms): 609 to 638 s each on 4 vCPUs (AMD EPYC 9755).", "the free atom in r²SCAN, in our DFT code (1 atoms): 465 s on 8 vCPUs (AMD EPYC).", "the free atom in r²SCAN+rVV10, in our DFT code (1 atoms): 400 s on 8 vCPUs (AMD EPYC).", "the free atom in PBEsol, in our DFT code (1 atoms): 123 s on 8 vCPUs (AMD EPYC).", "the free atom in HSE06, in our DFT code (1 atoms): 120 s on 8 vCPUs (AMD EPYC).", "the free atom in DD-PBE0, in our DFT code (1 atoms): 139 s on 8 vCPUs (AMD EPYC 9755).", "the guest's own crystal, relaxed in r²SCAN, in our DFT code (1 atoms): 10 s on 8 vCPUs (AMD EPYC).", "the guest's own crystal, relaxed in r²SCAN+rVV10, in our DFT code (1 atoms): 13 s on 8 vCPUs (AMD EPYC).", "the guest's own crystal, relaxed in PBEsol, in our DFT code (1 atoms): 11 s on 8 vCPUs (AMD EPYC)."]}